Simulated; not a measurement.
{"formula": "Hf2Pt3", "space_group": "I4/mmm", "property": "phonon spectrum", "method": {"name": "harmonic phonons by finite displacements in r²SCAN", "program": "Our DFT code for the forces and phonopy 4.13 for the interpolation, with our own scripts for the force constants and sums", "known_error": "In our tests of r²SCAN, 11 of 136 crystals with a measured structure had an imaginary mode, and in 7 crystals whose lowest mode was at 20i to 73i cm⁻¹, VASP's lay within 9 cm⁻¹ of it."}, "notes": ["The force constants are from frozen waves at 13 distinct wavevectors, on a superlattice that is at least 13 Å across.", "The electrons are smeared by 0.15 eV, which weakens any anomaly that comes from the Fermi surface.", "The zone's boundary is listed only where a wave doubles the cell.", "In a metal an imaginary mode can depend on the functional: in our test on a compound without moments, one of about 70i cm⁻¹ in r²SCAN was a real 75 in PBEsol.", "The k-points can move a metal's low modes far: in our tests a denser mesh raised one by half in one metal, and made a large imaginary one real in another.", "The dispersion's lines are in the reciprocal axes of the conventional cell, and run from Γ up to the wave that doubles the primitive cell. A point with * is interpolated, which is least sure for the lowest branches, and can make a real mode imaginary.", "A negative frequency is an imaginary one.", "Wavevectors q are in the reciprocal axes of the conventional cell.", "The values leave out spin–orbit coupling."], "caution": "Some of these results are doubtful; see the notes after them.", "values": {"has_imaginary_modes": true, "most_imaginary_frequency_cm-1": -31, "most_imaginary_at": "q = (1/2, 1/2, 0)", "highest_frequency_cm-1": 177, "optical_frequencies_at_gamma_cm-1": [73, 73, 74, 74, 122, 122, 122, 122, 127, 129, 150, 171], "frequencies_at_zone_boundary_cm-1": {"q = (1/2, 1/2, 0)": [-31, -21, 52, 58, 73, 91, 92, 109, 112, 136, 143, 150, 151, 153, 154], "q = (1/2, 0, 1/2)": [31, 53, 74, 76, 82, 82, 96, 101, 103, 109, 122, 143, 150, 166, 177], "q = (0, 0, 1)": [36, 36, 46, 46, 84, 84, 88, 89, 122, 122, 124, 124, 139, 150, 170]}, "dispersion_cm-1": {"(ζ, 0, 0)": {"ζ = 0": [0, 0, 0, 73, 73, 74, 74, 122, 122, 122, 122, 127, 129, 150, 171], "ζ = 1/4*": [44, 51, 62, 63, 76, 79, 81, 113, 115, 116, 123, 134, 156, 157, 159], "ζ = 1/2": [31, 53, 74, 80, 82, 82, 86, 101, 109, 111, 119, 141, 151, 166, 177], "ζ = 3/4*": [53, 53, 60, 63, 78, 79, 94, 106, 110, 118, 127, 134, 146, 158, 161], "ζ = 1": [36, 36, 46, 46, 84, 84, 88, 89, 122, 122, 124, 124, 139, 150, 170]}, "(ζ, ζ, 0)": {"ζ = 0": [0, 0, 0, 73, 73, 74, 74, 122, 122, 122, 122, 127, 129, 150, 171], "ζ = 1/8*": [22, 31, 61, 72, 73, 77, 78, 115, 119, 127, 127, 127, 140, 152, 164], "ζ = 1/4": [29, 53, 56, 68, 79, 84, 90, 117, 120, 125, 135, 138, 149, 153, 153], "ζ = 3/8*": [-16, 35, 62, 63, 72, 85, 89, 117, 118, 129, 143, 144, 149, 151, 155], "ζ = 1/2": [-31, -21, 52, 58, 73, 91, 92, 109, 112, 136, 143, 150, 151, 153, 154]}, "(0, 0, ζ)": {"ζ = 0": [0, 0, 0, 73, 73, 74, 74, 122, 122, 122, 122, 127, 129, 150, 171], "ζ = 1/4*": [10, 10, 25, 67, 67, 78, 78, 122, 122, 123, 123, 123, 131, 150, 171], "ζ = 1/2": [20, 20, 48, 59, 59, 81, 81, 115, 122, 122, 123, 123, 135, 150, 170], "ζ = 3/4*": [30, 30, 51, 51, 70, 83, 83, 104, 122, 122, 124, 124, 138, 150, 170], "ζ = 1": [36, 36, 46, 46, 84, 84, 88, 89, 122, 122, 124, 124, 139, 150, 170]}}, "density_of_states": {"bin_width_cm-1": 10, "percent_of_modes": [0, 0, 1, 4, 4, 7, 7, 10, 9, 4, 6, 8, 9, 8, 7, 11, 4, 1], "percent_imaginary": 0.7}, "mean_frequency_cm-1": null, "zero_point_energy_meV_per_atom": null, "vibrational_entropy_J_per_K_mol_atoms": null, "isochoric_heat_capacity_J_per_K_mol_atoms": null}, "structure": {"cell": {"a": 3.463, "c": 14.693}, "sites": [["Hf", "4e", 0, 0, 0.3891], ["Pt", "2a", 0, 0, 0], ["Pt", "4e", 0, 0, 0.1945]], "relaxed_in": "r²SCAN", "starting_structure": "a calculated one from the Materials Project"}, "ground_state": {"method": "r²SCAN", "program": "our DFT code", "energy_above_hull_meV_per_atom": 15, "magnetic_order": "none"}, "notes_on_the_results": {"notes": ["The imaginary modes weren't calculated again with more k-points, although too few can make one where the bands are steep.", "There are imaginary modes at 2 of the 13 wavevectors that were calculated. The lowest calculated mode is 31i cm⁻¹ at q = (1/2, 1/2, 0). It has 91% of its kinetic energy on Pt, and moves the atoms mostly perpendicular to c. Pt moves furthest. So the crystal, as calculated, would distort at 0 K, unless zero-point motion prevents it. Heat can make such a structure stable, which harmonic phonons can't show.", "The sums over the modes don't count as values, since they need every mode to be real. With every imaginary mode, which is 0.7% of all, taken as a real one of the same size, the sums over the zone give a mean frequency of 103 cm⁻¹, a zero-point energy of 19.1 meV per atom, and at 298 K an entropy of 45.2 and a heat capacity of 24.4 J/(K·mol of atoms)."]}, "run_times": {"this_property": ["Our DFT code, r²SCAN single point (5 atoms, 1,600 k-points): 19 s on 4 vCPUs (AMD EPYC).", "Our DFT code, r²SCAN single point, 55 runs: from 29 s (5 atoms, 1,600 k-points) to 3.4 min (20 atoms, 400 k-points) on 16 vCPUs (AMD EPYC), summing to 94 min.", "phonopy, phonon spectrum and thermal properties from given force constants (5 atoms): 2 s on 4 vCPUs (AMD EPYC).", "phonopy, phonon density of states from given force constants (5 atoms): 2 s on 4 vCPUs (AMD EPYC).", "phonopy, phonon dispersion from given force constants (5 atoms): 2 s on 4 vCPUs (AMD EPYC).", "Together these used 25 vCPU-hours."]}}